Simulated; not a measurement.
{"formula": "Ce3UN6", "space_group": "R-3", "property": "refractive index and optical absorption", "method": {"name": "r²SCAN by independent particles, moved to HSE06's gap, without excitons, local fields, phonons or spin–orbit coupling", "program": "dft", "known_error": "In our tests on 54 crystals with direct gaps over 1.2 eV, it missed the refractive index measured below the gap by 3% on average, while Abbe numbers were about a quarter too high, and absorption near the edge was often only half the measured."}, "notes": ["The onsets share the error of HSE06's gap. In our three tests on gaps that end in an empty f level, HSE06 without spin–orbit coupling lay 0 to 1.1 eV above the measured optical gap.", "Coordinates of k are in the reciprocal axes of the conventional cell.", "The remaining notes are on the crystal's structure and ground state.", "In our tests against measurement, r²SCAN bound U₂N₃ too strongly, by 0.12 to 0.15 eV per atom, though it had UN's formation energy right.", "The gap in r²SCAN is typically 20 to 30% too narrow, by our tests.", "With spin–orbit coupling a gap in r²SCAN is usually too narrow, so it needn't be nearer the real one than the gap without."], "caution": "Some of these results are doubtful; see the notes after them.", "structure": {"cell": {"a": 9.811, "c": 11.572}, "sites": [["Ce", "18f", 0.036, 0.2658, 0.2133], ["U", "3a", 0, 0, 0], ["U", "3b", 0, 0, 0.5], ["N", "18f", 0.0271, 0.1811, 0.8783], ["N", "18f", 0.0363, 0.2111, 0.4091]], "relaxed_in": "r²SCAN", "starting_structure": "a calculated one from the Alexandria database"}, "values": {"refractive_index_at_long_wavelengths": 3.0, "electronic_permittivity": 9.02, "refractive_index_at_589_nm": 3.49, "refractive_index_at_589_nm_by_polarisation": {"across c": 3.55, "along c": 3.36}, "birefringence_at_long_wavelengths": 0.129, "birefringence_at_589_nm": 0.188, "abbe_number": null, "onset_of_direct_absorption_at_1_per_μm_eV": 2.51, "onset_above_band_gap_eV": 0.04, "onset_of_direct_absorption_at_10_per_μm_eV": 2.6, "direct_absorption_at_589_nm_per_μm": 0, "efficiency_of_an_ideal_solar_cell_0.5_μm_thick_by_direct_absorption_percent": 12.0}, "ground_state": {"method": "r²SCAN", "program": "dft", "energy_above_hull_meV_per_atom": 0, "magnetic_order": "none"}, "notes_on_the_results": {"notes": ["Every transition is moved up by 1.02 eV, which makes the least direct gap 2.51 eV, as in HSE06. The band gap in HSE06 is 2.47 eV, and without phonons nothing is absorbed between the two.", "The transition across r²SCAN's least direct gap, at a point near k = (0.29, 0, 0.5), is forbidden or nearly so: its Kane energy 2|p|²/m is under 0.01 eV. No transition at that point up to 3.0 eV higher has a mean Kane energy of 1 eV. But absorption is strong just above that gap, so the transition across the least direct gap doesn't describe the edge.", "Up to 10 eV, the mean ε₂, smoothed by 0.1 eV, has a peak of 11 at 3.0 eV.", "The mean index rises by 1.0383 from 656 to 486 nm, for an Abbe number of 2.4, which doesn't count, since the crystal absorbs at or near those wavelengths.", "Sunlight (AM1.5G) offers 6.6 mA/cm² above the band gap of 2.47 eV, of which a film 500 nm thick on a mirror, with no reflection at its front, absorbs 6.0. With only the radiative loss of a perfect absorber with that gap, a film's efficiency would be 12.0%.", "With an empty 5f shell, the real absorption can begin far under HSE06's gap. UO₃'s begins about 1 eV under it (Wei et al., Chem. Sci. 16, 6744, 2025), and uranyl salts absorb from 2.5 eV (Skrodzki et al., Sci. Rep. 8, 11629, 2018), though our HSE06 gives UO₂F₂ a gap of 5.0 eV. If p, d or f levels of uranium form a band edge, spin–orbit coupling mixes them, which can brighten a weak or forbidden transition, though not one that parity forbids. r²SCAN misplaces the f levels of Ce and uranium, so the transitions from or to them are unreliable.", "Spin–orbit coupling, which is left out, narrows the least direct gap by 0.12 eV, and may move the onsets by as much."]}, "run_times": {"this_property": ["HSE06 single point with band energies (20 atoms, 54 k-points, bands at 4 k-points): 6.2 min on 16 vCPUs (Intel Xeon).", "r²SCAN single point with independent-particle optics (20 atoms, 54 k-points, 242 bands, k·p interpolation between the k-points): 2.3 min on 4 vCPUs (Intel Xeon).", "r²SCAN single point with independent-particle optics (20 atoms, 54 k-points, 1 k-point for the optics, 123 empty bands): 41 s on 4 vCPUs (Intel Xeon).", "Together these used 1.8 vCPU-hours."]}}